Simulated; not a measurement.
{"formula": "RhAu2Zn6", "space_group": "C2/m", "property": "plasma frequency and Fermi velocity", "method": {"name": "r²SCAN", "program": "The DFT code and BoltzTraP2 26.3.1", "known_error": "In our tests on 28 metals, its plasma frequencies missed the measured ones by 13% in the median and were mostly too high, most of all in the magnets Fe and FeSn, at 1.7 and 2.6 times the measured."}, "notes": ["BoltzTraP2 interpolated the bands from 1256 irreducible k-points. The sums over the Fermi surface are at 300 K, without spin–orbit coupling. The plasma frequency is Drude's, unscreened. All electrons are taken to have one mean free path λ, which isn't calculated. Correlations that make electrons heavier are left out."], "structure": {"cell": {"a": 9.022, "b": 3.819, "c": 8.232, "beta": 112.97}, "sites": [["Rh", "2a", 0, 0, 0], ["Au", "4i", 0.3268, 0, 0.4231], ["Zn", "4i", 0, 0, 0.672], ["Zn", "4i", 0.3315, 0, 0.099], ["Zn", "4i", 0.3464, 0, 0.7886]], "relaxed_in": "r²SCAN", "starting_structure": "a calculated one from the Alexandria database"}, "values": {"plasma_frequency_eV": 5.8, "rms_fermi_velocity_1e5_m_per_s": 8.95, "resistivity_times_mean_free_path_1e-16_ohm_m2": 13.7, "lowest_plasma_frequency_eV": 5.2, "highest_plasma_frequency_eV": 6.29, "resistivity_times_mean_free_path_along_best_axis_1e-16_ohm_m2": 11.8, "resistivity_times_mean_free_path_along_worst_axis_1e-16_ohm_m2": 16.0}, "ground_state": {"method": "r²SCAN", "program": "dft", "energy_above_hull_meV_per_atom": 6, "magnetic_order": "none"}, "notes_on_the_results": {"notes": ["The plasma frequency is 6.29 eV at 2° from the normal to the ab plane, 5.86 along b and 5.20 at 2° from a, with a root mean square of 5.80. On their own k-mesh, these sums have 0.23 states per eV and atom at the Fermi level.", "The resistivity times λ is 11.8 × 10⁻¹⁶ Ω m² at 5° from the normal to the ab plane, 13.9 along b and 16.0 at 5° from a, with a harmonic mean of 13.7."]}, "run_times": {"this_property": ["r²SCAN single point with band energies, 5 runs (9 atoms, 320 k-points): from 11 s (bands at 163 k-points) to 25 s (bands at 1,256 k-points) on 16 vCPUs (AMD EPYC), summing to 84 s.", "BoltzTraP2, band interpolation and Boltzmann transport, 3 runs (9 atoms): from 9 s (4 bands, 163 irreducible k-points) to 15 s (6 bands, 1,256 irreducible k-points) on 4 vCPUs (Intel Xeon), summing to 35 s.", "Together these used 25 vCPU-minutes."]}}